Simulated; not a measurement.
{"formula": "La3Ti4O12", "space_group": "Pnma", "property": "refractive index and optical absorption", "method": {"name": "r²SCAN+U by independent particles, moved to HSE06's gap, without excitons, local fields, phonons or spin–orbit coupling", "program": "dft", "known_error": "We have no test on magnets, and in our tests on 54 other crystals with direct gaps over 1.2 eV, it missed the refractive index measured below the gap by 3% on average."}, "notes": ["The onsets share the error of HSE06's gap. We have no test on such magnets, and in our tests on 44 magnetic insulators of 3d metals HSE06 missed the measured gap by 0.7 eV on average.", "Coordinates of k are in the reciprocal axes of the conventional cell.", "The remaining notes are on the crystal's structure and ground state.", "r²SCAN+U can choose the wrong magnetic order, or give one to a crystal that really has none."], "caution": "Some of these results are doubtful; see the notes after them.", "values": {"refractive_index_at_long_wavelengths": 3.47, "electronic_permittivity": 12.1, "refractive_index_at_589_nm": 2.04, "refractive_index_at_589_nm_by_polarisation": {"along a": 2.1, "along b": 1.88, "along c": 2.13}, "birefringence_at_long_wavelengths": 1.524, "birefringence_at_589_nm": 0.247, "abbe_number": null, "onset_of_direct_absorption_at_1_per_μm_eV": 0.5, "onset_above_band_gap_eV": 0.08, "onset_of_direct_absorption_at_10_per_μm_eV": 0.58, "direct_absorption_at_589_nm_per_μm": 0.79, "efficiency_of_an_ideal_solar_cell_0.5_μm_thick_by_direct_absorption_percent": 8.6}, "structure": {"cell": {"a": 22.127, "b": 7.815, "c": 5.438}, "sites": [["La", "4c", 0.0304, 0.25, 0.0416], ["La", "4c", 0.18, 0.25, 0.5539], ["La", "4c", 0.3033, 0.25, 0.0458], ["Ti", "8d", 0.0651, 0.5126, 0.5441], ["Ti", "8d", 0.1815, 0.5031, 0.045], ["O", "4c", 0.0698, 0.25, 0.4643], ["O", "4c", 0.1939, 0.25, 0.1093], ["O", "4c", 0.3126, 0.25, 0.5021], ["O", "4c", 0.4319, 0.25, 0.1334], ["O", "8d", 0.0103, 0.529, 0.265], ["O", "8d", 0.1137, 0.0537, 0.8422], ["O", "8d", 0.1387, 0.5241, 0.3583], ["O", "8d", 0.2401, 0.027, 0.7679]], "relaxed_in": "r²SCAN+U (U = 1.4 eV on Ti)", "starting_structure": "a guess, made by putting other elements into another crystal's structure, and relaxing or resizing it with learned potentials"}, "ground_state": {"method": "r²SCAN+U", "program": "dft", "energy_above_hull_meV_per_atom": 11, "magnetic_order": "ferromagnetic", "kind_of_order_is_decided_in_this_method": false}, "notes_on_the_results": {"notes": ["Every transition is moved up by 0.28 eV, which makes the least direct gap 0.49 eV, as in HSE06. The band gap in HSE06 is 0.42 eV, and without phonons nothing is absorbed between the two.", "The transition across r²SCAN+U's least direct gap, at a point near k = (0, 0.43, 0), is weak: its Kane energy 2|p|²/m is 0.05 eV, as a mean over polarisations (0.00 along a, 0.15 along b and 0.00 along c). Several states lie at each end, and the Kane energy is summed over those at one end. No transition at that point up to 3.0 eV higher has a mean Kane energy of 1 eV. But absorption is strong just above that gap, so the transition across the least direct gap doesn't describe the edge.", "Some polarisation reaches 1 per μm at 0.49 eV, and at 0.73 eV all of them do, a spread of 0.23 eV. By axis, it is first reached at 0.57 eV along a, 0.49 eV along b and 0.73 eV along c.", "Up to 7 eV, the mean ε₂, smoothed by 0.1 eV, has peaks of 15 at 0.7 eV and 6.3 at 5.2 eV.", "Light of 589 nm lies above the direct gap, so the index there is the real part of a complex one, which we haven't tested and which can change fast with the wavelength. The mean index rises by 0.3362 from 656 to 486 nm, for an Abbe number of 3.1, which doesn't count, since the crystal absorbs at or near those wavelengths.", "Sunlight (AM1.5G) offers 66.8 mA/cm² above the band gap of 0.42 eV, of which a film 500 nm thick on a mirror, with no reflection at its front, absorbs 55.8 by direct transitions. With only the radiative loss of a perfect absorber with that gap, a film's efficiency would be 8.6%. That is as uncertain as the absorption near the edge.", "The shift exceeds the gap that it corrects, so the strength of the absorption near the edge is uncertain. Where that absorption is strong, the index is uncertain too, even at long wavelengths. In a magnet one shift for all transitions is crude, and those within an ion's own shell, which colour many such crystals, are missing. r²SCAN+U misplaces the f levels of La, so the transitions from or to them are unreliable.", "The remaining notes are on the crystal's structure and ground state.", "The magnetic order is undecided, since the lowest states are too close to rank with confidence.", "The gap depends on the order: in r²SCAN+U and on the same k-points, another state, with opposed spins and no net moment, has a gap that is 0.06 eV wider.", "Where a spin is spread over several atoms, as here, the gap in r²SCAN+U was mostly from a tenth to nearly all of HSE06's in our tests."]}, "run_times": {"this_property": ["HSE06 single point with band energies, 3 runs (76 atoms, 9 k-points, spin-polarised): from 3.6 min (bands at 1 k-point) to 6.2 min (bands at 3 k-points) on 32 vCPUs (Intel Xeon), summing to 14 min.", "PBEsol+U single point, 2 runs (76 atoms, 6 k-points, spin-polarised): 29 to 97 s each on 4 vCPUs (Intel Xeon).", "PBEsol+U search for the lowest filling of the orbitals (76 atoms, 6 k-points, spin-polarised, light settings): 14 min on 16 vCPUs (Intel Xeon).", "r²SCAN+U single point with independent-particle optics (76 atoms, 48 k-points, 24-point k-mesh for the optics, 741 bands, k·p interpolation between the k-points, spin-polarised): 7.0 min on 16 vCPUs (Intel Xeon).", "r²SCAN+U single point with independent-particle optics (76 atoms, 48 k-points, 1 k-point for the optics, 309 empty bands, spin-polarised): 12 min on 16 vCPUs (Intel Xeon).", "Together these used 16 vCPU-hours."]}}